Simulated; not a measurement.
{"formula": "Cu2GeSe3", "space_group": "Imm2", "property": "Seebeck coefficient against doping and temperature", "of": {"carriers": "holes"}, "method": {"name": "Boltzmann equation at a constant relaxation time, on HSE06's bands with spin–orbit coupling, as our own script fitted them to its levels and r²SCAN's", "program": "The DFT code and BoltzTraP2 26.3.1", "known_error": "In our tests on five undoped semimetals at 300 K, it had the wrong sign in two, and missed the measured coefficients by 8 to 79 μV/K, while it gave another, Fe₂VAl, a false gap of about 1 eV. Our only test on a doped crystal whose bands overlap by over 0.1 eV in r²SCAN was Cu₃SbSe₄, which is really a semiconductor, and there it missed measured coefficients by up to 370 μV/K."}, "notes": ["BoltzTraP2 interpolated the bands from 472 k-points that symmetry leaves distinct, and misses further points near the edges by about 3 meV.", "The undoped values hang on the gap, and the coefficient above all on the assumption that electrons and holes have the same relaxation time.", "Each mass is that of one parabolic band with as many holes and the same conductivity or Seebeck coefficient. Those are of the holes alone, and count the undoped crystal's own among them.", "The values without an axis are for grains of all orientations side by side.", "While one sign of carrier conducts, the coefficient depends on how the relaxation time changes with energy, and not on its length. The second set of values has scattering in proportion to the density of states, which in doped crystals missed measurements by more, nearly always falling short, and sometimes had the wrong sign.", "The highest power factor is sought among the dopings of 10¹⁷ to 10²¹ per cm³ that give the coefficient the carriers' own sign, and leave the Fermi level within 0.5 eV of the gap.", "Doping only moves the Fermi level in the static crystal's bands, which is crude at 10²¹ per cm³. Phonon drag and polarons are left out, and whether the crystal can be so doped or so heated isn't calculated.", "The remaining notes are on the crystal's structure and ground state.", "r²SCAN puts Cu's and Ag's filled d levels too high, so such a compound's gap is typically 0.6 to 1.1 eV too narrow, and can close."], "caution": "Some of these results are doubtful; see the notes after them.", "values": {"seebeck_coefficient_microvolt_per_K": null}, "structure": {"cell": {"a": 3.986, "b": 11.728, "c": 5.537}, "sites": [["Cu", "4d", 0, 0.3327, 0], ["Ge", "2a", 0, 0, 0.0292], ["Se", "2b", 0, 0.5, 0.2548], ["Se", "4d", 0, 0.1698, 0.2629]], "relaxed_in": "r²SCAN", "starting_structure": "a calculated one from the Materials Project"}, "ground_state": {"method": "r²SCAN", "program": "dft", "energy_above_hull_meV_per_atom": 12, "magnetic_order": "none"}, "notes_on_the_results": {"notes": ["The fit to HSE06's levels misses by more than our check allows. So the figures are only a guide, and aren't counted as this crystal's values.", "The bands are r²SCAN's, corrected by a fit to HSE06's own levels at 72 k-points. Near the edges the fit misses a point that is left out of it by about 40 meV, on average.", "The bands have a gap of 0.07 eV, against an overlap of 0.33 eV in r²SCAN with spin–orbit coupling. A narrow gap or an overlap can change much with the method, and these results with it. HSE06 was made self-consistent on a thin k-mesh, which can widen a narrow gap by about 0.05 eV.", "Within 0.3 eV of their top, the valence bands have maxima at a point near k = (0, 0.15, 0) (2 valleys, with one spin) and at a point near k = (0.01, 0.09, 0) (2 valleys, with one spin, 0.21 eV lower). Here k is in the reciprocal axes of the conventional cell. Near the conduction band's bottom the fit misses one of HSE06's own levels by 72 meV. Valleys with a barrier of under 15 meV between them count as one. Where the coupling parts the spins, a valley that is named for a point may lie beside it.", "If the real crystal has a gap, even HSE06 may leave it too narrow or closed, since the structure was relaxed without one, which can move the bonds that set it.", "The undoped crystal's own electrons and holes change the coefficient by 10 μV/K or more up to 10¹⁹ per cm³ at 300 K, up to 10²⁰ at 600 K and up to 10²⁰ at 900 K, and the second set's often at heavier doping and lower temperature too. Those values, of which some even have their sign reversed, hang on the gap, and on giving electrons and holes the same relaxation time."]}, "run_times": {"this_property": ["r²SCAN+SOC single point with band energies, 10 runs (6 atoms, 432 k-points): from 25 s (bands at 12 k-points) to 2.1 min (bands at 87 k-points) on 16 vCPUs, summing to 8.4 min.", "Gaussian-process model of a hybrid's correction to the bands, 5 runs: 2 to 5 s each on 4 vCPUs (AMD EPYC), summing to 20 s.", "HSE06+SOC single point with band energies, 4 runs (6 atoms, 36 k-points, light settings): from 2.9 min (bands at 14 k-points) to 5.0 min (bands at 18 k-points) on 16 vCPUs (AMD EPYC), summing to 15 min.", "BoltzTraP2, band interpolation and Boltzmann transport (6 atoms, 8 bands, 472 irreducible k-points): 30 s on 4 vCPUs (AMD EPYC).", "BoltzTraP2, band interpolation and search for valleys (6 atoms, 8 bands, 472 irreducible k-points): 31 s on 4 vCPUs (AMD EPYC).", "Together these used 6.4 vCPU-hours."]}}